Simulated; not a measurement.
{"formula": "CdAlSbS", "space_group": "R3m", "property": "point defect", "of": {"defect": "C on Sb's site"}, "method": {"name": "HSE06 supercell at one k-point, with the atoms held where r²SCAN+rVV10 left them after a search in PBEsol, and corrected for its size", "program": "VASP 6.6.1, with our DFT code for the band gap and the permittivities, and pydefect 0.10.1 for the correction"}, "notes": ["Charges from +1 to −1 were calculated, in a supercell of 48 atoms whose images lie 11.2 Å apart. There, at one mean-value k-point, away from Γ, VASP relaxed ten defect structures with PBEsol, and then, with r²SCAN+rVV10, the best at each charge that the defect held. A relaxation stops, often at its first step in the second functional, once it is predicted to gain under 4 meV more in the first or 8 meV in the second, and that gain is counted. One that runs out of steps may have up to 50 meV left. The size correction (after Kumagai and Oba) uses a static permittivity of 10.4 to 10.7 by axis.", "Only the nearest neighbours are listed, so longer bonds may be left out.", "A shallow level's depth isn't the hybrid's own, since the model takes its mass and permittivity from the study in r²SCAN.", "The remaining notes are on the crystal's structure and ground state.", "Without spin–orbit coupling, a narrow gap in r²SCAN+rVV10 of a compound of Sb, Te, Hg or Tl can be too wide as well as too narrow.", "With spin–orbit coupling a gap in r²SCAN+rVV10 is usually too narrow, so it needn't be nearer the real one than the gap without."], "caution": "Some of these results are doubtful; see the notes after them.", "values": {"host_band_gap_eV": 1.05, "stable_charges": [0, -1], "transition_levels": [{"charges": "0/-1", "above_valence_band_eV": 0.05, "below_conduction_band_eV": 0.99, "kind": "shallow acceptor"}]}, "structure": {"cell": {"a": 4.267, "c": 20.548}, "sites": [["Cd", "3a", 0, 0, 0], ["Al", "3a", 0, 0, 0.4883], ["Sb", "3a", 0, 0, 0.8657], ["S", "3a", 0, 0, 0.3769]], "relaxed_in": "r²SCAN+rVV10", "starting_structure": "a calculated one, made by putting other elements into a structure from the Materials Project or the Crystallography Open Database and relaxing it with the learned potential PET-OMat"}, "ground_state": {"method": "r²SCAN+rVV10", "program": "our DFT code", "energy_above_hull_meV_per_atom": 36, "magnetic_order": "none"}, "notes_on_the_results": {"notes": ["VASP then ran HSE06 on two of the defect's structures and on the perfect cell, with the atoms held. Those are the states that were stable in r²SCAN or might become so, and the hybrid hasn't tested any other charge. The valence-band top is the perfect cell's highest level, moved by r²SCAN's step from its k-point to the true top, and the gap of 1.0 eV is HSE06's by our DFT code. These values leave out spin–orbit coupling, which narrows the ground state's gap by 0.20 eV.", "As the Fermi level rises through the gap, the defect's charge goes from 0 to −1. (0/−1) is shallow: no deeper state of its hole was found, and a hydrogen-like model with a calculated band mass of 0.43 free-electron masses binds it by roughly 0.052 eV. No positive state was found to be stable in the gap.", "Counting from the valence-band top, the study from r²SCAN+rVV10's energies, in the same gap, has (0/−1) shallow, about 0.052 eV from the valence-band top by a hydrogen-like model.", "At a charge of −1, it has 3 Al at 2.00 Å and 1 Cd at 2.28 Å, where Sb had 3 Al at 2.62 Å and 1 Cd at 2.76 Å.", "In HSE06 some of the charge is in a band at a charge of 0, so that state is left out.", "These further numbers aren't settled. A state at a charge of 0 isn't counted, since some of the charge is in a band. If it is counted, then by HSE06's own states, at 0 and −1, (0/−1) lies 0.01 eV above the valence-band top. The energy of so spread a hole depends on the cell. At its one k-point, the perfect crystal's highest filled level lies 0.32 eV below the valence-band top, and the hole gains up to 0.10 eV by exchange with itself."], "on_the_method": {"known_error": "Only two deep acceptors' levels were checked, which were 0.06 and 0.13 eV deeper than measured."}}, "run_times": {"this_property": ["Our DFT code, r²SCAN single point, 2 runs (4 atoms): 5 s (108 k-points) and 8 s (392 k-points) on 4 vCPUs.", "Our DFT code, r²SCAN single point with band energies, 4 runs (4 atoms, 242 k-points): from 4 s (bands at 12 k-points) to 12 s (bands at 150 k-points) on 4 vCPUs, summing to 28 s.", "Our DFT code, HSE06 single point with band energies (4 atoms, 196 k-points, bands at 1 k-point): 20 s on 16 vCPUs (AMD EPYC 9R45).", "Our DFT code, r²SCAN single point with band energies (4 atoms, 196 k-points, bands at 4 k-points): 3 s on 4 vCPUs (Intel Xeon 6975P-C).", "Our DFT code, r²SCAN DFPT Γ-point phonons, permittivity and Born charges with their ground state (4 atoms, 392 k-points, further k-points of its own for the field's response): 3.9 min on 4 vCPUs (Intel Xeon Platinum 8259CL).", "pydefect, finite-size charge corrections, 10 runs: 2 to 3 s each on 4 vCPUs (AMD EPYC), summing to 28 s.", "Its runs, timed or not, include those on the perfect crystal, and the semilocal search for the defect's structures."]}}